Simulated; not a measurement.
{"formula": "KBaVO4", "space_group": "Pnma", "property": "spin–orbit splittings at the band edges", "method": {"name": "r²SCAN with spin–orbit coupling", "program": "dft", "known_error": "In our tests on 11 semiconductors with no atom heavier than tellurium, r²SCAN's split-off energies were typically 5% under the measured ones (in Carrier and Wei, arXiv:cond-mat/0403409), while its gaps are usually too narrow, and its spin splittings have had only one test against measurement (Sakano et al., arXiv:1205.3005)."}, "notes": ["The bands, and so the gap, were made self-consistent with spin–orbit coupling, with no atom moved.", "The crystal has an inversion, which with time reversal keeps every level twofold, so no band's spins are split.", "Coordinates of k are in the reciprocal axes of the conventional cell.", "The remaining notes are on the crystal's structure and ground state.", "In a chromate or an alkali metal's vanadate, the gap in r²SCAN can be too wide, as four were by 15 to 23% in our tests."], "values": {"r²SCAN_gap_without_the_coupling_eV": 4.41, "r²SCAN_gap_with_the_coupling_eV": 4.41, "valence_top_at": "near k = (0.08, 0, 0)", "conduction_bottom_at": "near k = (0, 0.33, 0.5)", "valence_spin_splitting_meV": 0, "valence_spin_splitting_coefficient_α_eV_Å": 0, "conduction_spin_splitting_meV": 0, "conduction_spin_splitting_coefficient_α_eV_Å": 0}, "structure": {"cell": {"a": 7.772, "b": 5.887, "c": 10.393}, "sites": [["K", "4c", 0.1607, 0.25, 0.0768], ["Ba", "4c", 0.4932, 0.25, 0.8051], ["V", "4c", 0.2304, 0.25, 0.4177], ["O", "4c", 0.0114, 0.25, 0.4238], ["O", "4c", 0.308, 0.25, 0.5726], ["O", "8d", 0.2015, 0.5104, 0.8398]], "relaxed_in": "r²SCAN", "starting_structure": "a measured one from the Crystallography Open Database"}, "ground_state": {"method": "r²SCAN", "program": "dft", "energy_above_hull_meV_per_atom": 0, "magnetic_order": "none"}, "notes_on_the_results": {"notes": ["Without the coupling, neither edge is a threefold level that lies clear of the other bands, so no split-off energy is given."]}, "run_times": {"this_property": ["r²SCAN+SOC single point with band energies (28 atoms, 24 k-points, with a search for the band edges over many further k-points): 41 s on 16 vCPUs (AMD EPYC)."]}}